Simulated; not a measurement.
{"step": "Al(C2H5)(dmap)* → Al(dmap)* + C2H5*", "abbreviations": {"dmap": "1-dimethylamino-2-propoxide, C5H12NO"}, "face": "Ni₂Al₃(10-11)", "about": "Part of a network of reactions for the thermal atomic layer deposition of Ni2Al3 on itself. The slab was cut from the crystal at rev-vdW-DF2's lattice (a = 4.023, c = 4.895 Å), and is 8.5 Å thick, with its lowest 56% of atoms held and Al outermost. In rev-vdW-DF2 it had the lowest surface energy of 27 endings of 9 low-index faces that aren't polar, each in its smallest cell, at chemical potentials midway between those of the film's equilibria with its two neighbouring solids. In rev-vdW-DF2's tests of this slab with Cl, CO and an adatom, a finer k-mesh than the energies' moved an energy of adsorption by up to 0.01 eV (0.9%), a wider cell (where the site was the same) by 0.01 eV (0.9%), and more held layers by 0.04 eV (2.9%), where the percentages are of those energies' mean size.", "method": "Plane-wave PAW DFT in our DFT code. rev-vdW-DF2 made the structures and vibrations, from starts that learned potentials proposed, and r²SCAN+rVV10, optB88-vdW and RPBE are single points on those structures. optB88-vdW is close kin to rev-vdW-DF2, so their agreement shows little, and RPBE has no dispersion, so it binds large fragments too weakly. A star marks what is adsorbed. Each fragment is alone in its cell on a clean face, where a film that grows is crowded and rough. Energies are electronic, with no zero-point energy unless they say so. The slab is Al96Ni48, with its lowest 80 atoms held, in a cell of 1.93 nm² by 27.5 Å, with a dipole correction. Its k-mesh is 2×2 shifted for structures and 3×3 for energies, which are extrapolated from a Gaussian smearing of 0.2 eV. Each energy had a search for lower electronic states. rev-vdW-DF2's also tested for a magnet, and the other methods have spin only where it found one. Wavenumbers are with the slab held still, so by the reduced mass the stretch of a bond to one of its atoms is too low, by up to about half where that atom is much the lighter. Reactants and products are each at their lowest found, and apart, from runs that aren't among those timed here. Atoms count as bonded within 1.22 times the sum of their covalent radii plus 0.1 Å, and hollows of different stacking aren't told apart.", "search": "The learned potential PET-MAD began 18 scans and 40 guesses with the bonds half made, and refined the lowest, which it also tried at 24 other places. Another learned potential climbed from 32 copies of the lowest tops. DFT tried 3 of the lowest paths, and a lower one may exist. Moves between sites and conformers are taken to be faster than the step. One calculator jumped between all these structures, which is the likely cause of any warning on its trajectory's energy.", "known_errors": ["Against 15 barriers of small molecules on Ru, Rh, Ir and NiAl, derived from measurements (three are those of functionals that match molecular beams, one of them RPBE), the mean absolute error was 0.41 eV (46% of the mean size) in rev-vdW-DF2, 0.50 (55%) in r²SCAN+rVV10, 0.35 (39%) in optB88-vdW and 0.16 (18%) in RPBE. On average rev-vdW-DF2 put the 7 from the gas 0.56 eV (77%) too low, the 5 splittings on the surface 0.29 eV (31%) too low and the 3 recombinations 0.28 eV (22%) too high. In rev-vdW-DF2, 29 differences between them of over 0.2 eV (0.87 on average) were 58% off, and 86% had the right sign. So rev-vdW-DF2 missed our pass mark (0.2 eV and 25%, with differences under 50% off and 85% right in sign). RPBE met it. Trends between faces are barely tested. No measured case had a halogen, a precursor or a large ligand, or was on Mo or a silicide.", "In all 26 whole reactions that were checked against tabulated enthalpies (of metal halides, carbonyls and RuO₄), all four methods put the way from the gaseous precursor to the film too far uphill, by a mean 1.6 to 1.9 eV a molecule (47% to 57% of the mean size). Their spread doesn't show this error, and how it's shared among the steps is unknown.", "A random 162 steps were searched again on PET-MAD alone, about three times as hard and from another seed. In rev-vdW-DF2 its top was over 0.1 eV lower (about 14% of a typical barrier) in 24, and that much higher in 11. Only 10 of the lower ones were converged saddles that lead to the products, and those were at most 0.5 eV lower.", "As a test of the program alone, VASP made r²SCAN+rVV10 single points on the same structures for 1099 steps of smaller fragments without spin. Its barriers differed from our DFT code's by a mean 0.004 eV (0.6% of their mean size), and by at most 0.03."], "outcome": "The top is a saddle that was converged on DFT's forces, with a negative curvature along its mode. DFT relaxations from its two sides gave the structures before and after it. Those could stop at 0.05 eV/Å, so either may be a shelf and no true minimum.", "top_above_the_reactants_eV": {"rev-vdW-DF2": 0.77, "r²SCAN+rVV10": 0.85, "optB88-vdW": 0.83, "RPBE": 0.88, "range": "0.11 eV, 13% of their mean size (0.08 eV without RPBE)"}, "reaction_energy_eV": {"rev-vdW-DF2": -0.09, "r²SCAN+rVV10": -0.07, "optB88-vdW": -0.05, "RPBE": -0.14, "range": "0.09 eV, of values near zero (0.04 eV without RPBE)", "signs": "agree"}, "rates": {"about": "By transition-state theory, at kT/h over the highest in free energy of the top and the two sides, with no tunnelling, diffusion or count of equivalent paths. Where two fragments meet, a constant is per site, and is to be multiplied by both coverages. The adsorbate's atoms vibrate harmonically on a rigid slab, with imaginary modes and those under 50 cm⁻¹ raised to that, which understates the entropy of what is loosely bound.", "°C": [200, 300, 400], "forward": {"rev-vdW-DF2_zero_point_change_to_the_top_eV": -0.04, "rev-vdW-DF2_prefactor_over_the_top_at_300_°C_per_s": "3.2e+12", "log10_rate_constant_per_s": {"rev-vdW-DF2": [4.7, 6.1, 7.1], "r²SCAN+rVV10": [3.8, 5.3, 6.4], "optB88-vdW": [4.1, 5.6, 6.6], "RPBE": [3.6, 5.1, 6.3], "range": [1.1, 1.0, 0.8], "range_without_RPBE": [0.9, 0.8, 0.7]}}, "backward": {"rev-vdW-DF2_zero_point_change_to_the_top_eV": -0.01, "rev-vdW-DF2_prefactor_over_the_top_at_300_°C_per_s": "1.8e+12", "log10_rate_constant_per_s": {"rev-vdW-DF2": [3.1, 4.7, 5.9], "r²SCAN+rVV10": [2.4, 4.2, 5.4], "optB88-vdW": [3.0, 4.6, 5.7], "RPBE": [1.4, 3.3, 4.7], "range": [1.7, 1.4, 1.2], "range_without_RPBE": [0.7, 0.5, 0.5]}}}, "in_rev-vdW-DF2": {"apart": {"Al(C2H5)(dmap)*": "Al to 2 Al; O to 1 Al", "Al(dmap)*": "Al to 3 Al; O to 1 Al", "C2H5*": "C to 1 Al"}, "along_the_path": {"before": {"eV_against_the_top_on_the_structures_mesh": -0.71, "parting_Al1–C2_Å": 2.0, "bonded": "Al to 2 Al; O to 1 Al"}, "top": {"eV_against_the_top_on_the_structures_mesh": 0.0, "parting_Al1–C2_Å": 2.77, "bonded": "Al to 3 Al; C to 1 Al; O to 1 Al"}, "after": {"eV_against_the_top_on_the_structures_mesh": -0.76, "parting_Al1–C2_Å": 4.5, "bonded": "Al to 4 Al; C to 1 Al; O to 1 Al"}}, "at_the_top": {"bonds_to_the_slab_Å": {"Al1–Al(s)": [2.45, 2.98, 3.07], "C2–Al(s)": [2.1], "O15–Al(s)": [1.95]}, "own_bonds_Å": {"C2–C5": 1.54, "C9–C13": 1.52, "Al1–O15": 1.83, "C13–O15": 1.45, "C13–C16": 1.54, "Al1–N19": 2.11, "C16–N19": 1.5, "N19–C20": 1.49, "N19–C24": 1.48}, "bader_charge_e": -0.95, "bader_charges_e": {"Al1": 0.89, "C2": -0.66, "C5": 0.01, "C9": 0.02, "C13": 0.46, "O15": -1.45, "C16": 0.26, "N19": -1.12, "C20": 0.28, "C24": 0.29}, "work_function_eV": {"clean": 3.88, "with_it": 2.72}, "largest_move_of_a_slab_atom_Å": 0.51, "wavenumbers_cm-1": "74i 45 53 71 85 88 105 132 142 156 165 207 219 223 244 249 270 286 316 352 381 389 420 453 482 495 565 657 783 832 847 900 911 920 962 972 999 1034 1070 1079 1101 1138 1161 1173 1181 1222 1264 1305 1334 1349 1357 1368 1384 1393 1412 1422 1425 1429 1435 1440 1443 1446 1457 1458 2784 2863 2881 2887 2917 2924 2933 2937 2941 2965 2982 3003 3006 3019 3023 3030 3084", "structure_Å": "Al1 0.00 0.00 1.98; C2 -0.41 -2.70 2.43; H3 -1.06 -3.59 2.52; H4 -1.03 -1.92 2.94; C5 0.89 -2.96 3.21; H6 1.63 -2.15 3.09; H7 1.39 -3.86 2.82; H8 0.72 -3.11 4.29; C9 3.36 0.63 3.81; H10 3.02 -0.32 4.23; H11 4.20 0.41 3.14; H12 3.73 1.27 4.62; C13 2.28 1.34 3.02; H14 2.73 2.23 2.52; O15 1.77 0.49 1.97; C16 1.05 1.87 3.79; H17 0.63 2.70 3.21; H18 1.33 2.25 4.79; N19 -0.03 0.84 3.91; C20 -1.34 1.52 4.10; H21 -1.34 2.10 5.04; H22 -2.13 0.75 4.15; H23 -1.55 2.17 3.25; C24 0.20 -0.09 5.04; H25 1.15 -0.62 4.90; H26 -0.61 -0.83 5.07; H27 0.22 0.46 5.99; Al(s) -0.29 -2.58 0.34; Al(s) 2.24 0.51 0.08; Al(s) -1.21 0.38 -0.11"}}, "notes": ["Whatever has over nine atoms other than H is in a wider cell than the rest. Each energy is taken against its own cell's clean slab."], "run_times": ["a search for a fragment's poses with the learned potential PET-MAD (171 atoms): 1,360 s on 16 vCPUs (AMD EPYC).", "a search for a step's saddles with the learned potential PET-MAD (171 atoms): 4,933 s on 16 vCPUs (AMD EPYC).", "rev-vdW-DF2 search for a saddle and its ends in our DFT code, with the learned potential PET-MAD choosing the steps, 2 runs (171 atoms): 2,853 to 4,503 s each on 16 vCPUs (AMD EPYC, Intel Xeon).", "rev-vdW-DF2 relaxation of a slab in our DFT code (144 atoms): 128 s on 16 vCPUs (Intel Xeon).", "rev-vdW-DF2 single point on a slab in our DFT code, with a search for lower electronic states, 2 runs (144 atoms): 99 to 707 s each on 16 vCPUs (AMD EPYC, Intel Xeon).", "r²SCAN+rVV10 single point on a slab in our DFT code, with a search for lower electronic states, 2 runs (144 to 171 atoms): 380 to 679 s each on 16 vCPUs (Intel Xeon).", "optB88-vdW single point on a slab in our DFT code, with a search for lower electronic states, 2 runs (144 to 171 atoms): 102 to 203 s each on 16 vCPUs (AMD EPYC, Intel Xeon).", "RPBE single point on a slab in our DFT code, with a search for lower electronic states, 2 runs (144 to 171 atoms): 76 to 127 s each on 16 vCPUs (AMD EPYC).", "searches for saddles and their ends with a learned potential, and not DFT (171 atoms): 42 s on one shared H100.", "a run of our DFT code that needed more memory (171 atoms): 481 s on 16 vCPUs (AMD EPYC).", "rev-vdW-DF2 single point on a slab in our DFT code, with a search for lower electronic states (171 atoms): 243 s on 32 vCPUs (AMD EPYC).", "rev-vdW-DF2 force constants of an adsorbate by finite differences in our DFT code, 5 runs (171 atoms): 1,042 to 2,791 s each on 16 vCPUs (AMD EPYC, Intel Xeon)."]}